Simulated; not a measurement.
{"formula": "Rb2S", "space_group": "Fm-3m", "property": "relaxed structure and ground state", "method": {"name": "RPBE", "program": "dft", "in_general": "The crystal is relaxed with density functional theory in a plane-wave PAW code, using RPBE, a GGA functional, with spin. DFT starts from a learned potential's guess (PET-MAD or PET-OMat) where that lies near the starting structure, and from the starting structure too where the guess goes far. A few collinear magnetic orders are tried wherever a moment survives, and the relaxation keeps the starting symmetry unless such an order lowers it. All this is at 0 K, for perfectly ordered crystals, without zero-point energy, spin–orbit coupling, a Hubbard U or long-range dispersion forces."}, "structure": {"cell": {"a": 8.019}, "sites": [["Rb", "8c", 0.25, 0.25, 0.25], ["S", "4a", 0, 0, 0]], "relaxed_in": "RPBE", "starting_structure": "a measured one from the Crystallography Open Database", "before_relaxation": {"space_group": "Fm-3m", "cell": {"a": 7.65}, "sites": [["Rb", "8c", 0.25, 0.25, 0.25], ["S", "4a", 0, 0, 0]]}}, "values": {"volume_Å3_per_atom": 42.97, "density_g_per_cm3": 2.62, "formation_energy_eV_per_atom": -0.962, "band_gap_eV": 2.05, "least_direct_gap_eV": 2.31, "magnetic_order": "none"}, "measured": ["Measured at an unlisted temperature: a = 7.650 Å (Wyckoff, Crystal Structures, volume 1, 1963; COD 9009068). The relaxed volume is 15.2% larger."], "notes_on_the_results": {"notes": ["Relaxed Rb₂S: space group Fm-3m, 3 atoms in the primitive cell, 42.97 Å³ per atom, 2.62 g/cm³", "Neighbours: Rb has 4 S at 3.47 Å [RbS₄ tetrahedron]. S has 8 Rb at 3.47 Å [SRb₈ cube].", "Formation energy: −0.962 eV per atom, from bcc Rb (space group Im-3m) and orthorhombic S₈ (space group Fddd).", "Magnetism: no moments survive from a start with parallel spins.", "Band gap (RPBE): 2.05 eV, indirect, from X to Γ. The least direct gap is 2.31 eV, at Γ."]}, "run_times": {"this_calculation": ["RPBE single point (3 atoms, 5×5×5 k-mesh, spin-polarised): 3 s on 4 vCPUs (AMD EPYC).", "RPBE relaxation, 2 runs (3 atoms): 3 s (5×5×5 k-mesh, 5 steps) and 3 s (7×7×7 k-mesh, 2 steps) on 4 vCPUs (AMD EPYC).", "RPBE single point with band energies, 2 runs (3 atoms, 4×4×4 k-mesh): 3 s (bands at 33 k-points) and 3 s (bands at 6 k-points) on 4 vCPUs (AMD EPYC).", "Together these used 60 vCPU-seconds."]}}